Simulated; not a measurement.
{"formula": "SrCu2S2", "space_group": "I4/mmm", "property": "elastic stiffness", "method": {"name": "r²SCAN, from the stresses under strains of about 1% with the atoms relaxed, at 0 K", "program": "dft", "known_error": "In our tests of r²SCAN on semiconductors and insulators without moments, the bulk modulus was typically 6% from the measured one (167 crystals), and the shear modulus 4%, mostly too high (57)."}, "notes": ["The constants are the independent ones, in Voigt's notation, with x along a and y in the plane of a and b.", "The first three moduli are a polycrystal's, as Hill's means of Reuss's and Voigt's bounds, and they give the sound speeds and the Debye temperature. The hydrostatic bulk modulus is a single crystal's, in the limit of zero pressure. The minimum conductivity is Cahill's estimate of what vibrations alone would carry in the same solid fully disordered, at high temperature, and isn't the crystal's.", "An elastically stable crystal can still have unstable vibrations.", "The remaining notes are on the crystal's structure and ground state.", "r²SCAN puts Cu's and Ag's filled d levels too high, so such a compound's gap is typically 0.6 to 1.1 eV too narrow, and can close."], "caution": "The crystal's structure or ground state is in some doubt; see the notes after the results.", "values": {"bulk_modulus_GPa": 77.1, "shear_modulus_GPa": 28.6, "young_modulus_GPa": 76.3, "poisson_ratio": 0.34, "elastically_stable": true, "elastic_constants_GPa": {"C11": 152, "C12": 27.2, "C13": 50.1, "C33": 135, "C44": 17.5, "C66": 22.0}, "density_g_per_cm3": 5.2, "hydrostatic_bulk_modulus_GPa": 77.1, "bulk_modulus_bounds_GPa": [77.1, 77.1], "shear_modulus_bounds_GPa": [25.0, 32.2], "universal_anisotropy_index": 1.4, "bulk_over_shear_modulus": 2.7, "young_moduli_along_x_y_z_GPa": [133, 133, 107], "linear_compressibilities_along_x_y_z_per_TPa": [4.42, 4.42, 4.13], "longitudinal_sound_speed_km_per_s": 4.71, "transverse_sound_speed_km_per_s": 2.34, "mean_sound_speed_km_per_s": 2.63, "debye_temperature_K": 300, "minimum_lattice_thermal_conductivity_W_per_m_K": 0.77}, "structure": {"cell": {"a": 3.772, "c": 12.515}, "sites": [["Sr", "2a", 0, 0, 0], ["Cu", "4d", 0, 0.5, 0.25], ["S", "4e", 0, 0, 0.3671]], "relaxed_in": "r²SCAN", "starting_structure": "a calculated one from the Open Quantum Materials Database"}, "ground_state": {"method": "r²SCAN", "program": "dft", "energy_above_hull_meV_per_atom": 59, "magnetic_order": "none"}, "notes_on_the_results": {"notes": ["The remaining notes are on the crystal's structure and ground state.", "Another structure of this formula, one built by analogy in space group Pnma, lies 47 meV per atom below the crystal."]}, "run_times": {"this_property": ["r²SCAN relaxation in a fixed cell for the elastic constants, 4 runs (5 atoms, 243 k-points): from 10 s (3 steps) to 16 s (4 steps) on 4 vCPUs (Intel Xeon), summing to 52 s."]}}